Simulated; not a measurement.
{"formula": "La8AuAl2", "space_group": "C2/m", "property": "orbital make-up of the electronic states", "method": {"name": "r²SCAN, with Löwdin's projections of the states", "program": "our DFT code", "known_error": "In our tests on 61 crystals, our DFT code and VASP agreed within 0.05 eV on a centre and 1 point on a share nine times in ten, but another choice of orbitals often changes a share by 10 to 60% of itself, and typically moves a centre by 0.1 eV, or by 0.3 for an early metal's d and 0.7 for a metal's p."}, "notes": ["Our DFT code projects the states on free atoms' orbitals, made orthogonal by Löwdin's method, and our own script averages over energy, so counts and shares are approximate.", "A shell's centre is the mean energy of the middle 80% of its filled states, over all its element's atoms, and its marks are the means around their 10% and 90% points. Its count includes its share of the bonds, so a formally empty shell has one too.", "Energies are from the Fermi level, and states are counted down to −12 eV, or −17 for La 5d and Al 3p. A shell may have gaps between its marks, so its centre is a mean and needn't be a level. Weight in a distant band can pull a mark far out, and the centre too.", "Densities of states are of both spins, and are converged to about 5%, except beside narrow peaks and in dips. Those at the Fermi level are averaged over about 0.1 eV, so beside a steep edge they take in its tail.", "The rest of the states lies in shells that aren't named, such as most elements' outer s, or in no orbital, as between the atoms. Most metals' empty p shells aren't projected on, so their neighbours' counts and shares take in part of that weight.", "The d shell of La is wide enough to take in part of the neighbours' states, so its weight in the filled states and at the Fermi level can be too high.", "The f shell of La is empty in the free atom, so its count is mixed in from other states, and its weight in the filled states and at the Fermi level depends much on the projection.", "These states are calculated without spin–orbit coupling, which would split Au 5d."], "values": {"filled_shells": {"La 5d": {"electrons_per_atom": 2.3, "centre_eV": -1.27, "lower_mark_eV": -4.0, "upper_mark_eV": -0.3}, "La 4f": {"electrons_per_atom": 0.1, "centre_eV": -0.9, "lower_mark_eV": -3.7, "upper_mark_eV": -0.1}, "Au 5d": {"electrons_per_atom": 9.5, "centre_eV": -5.15, "lower_mark_eV": -5.3, "upper_mark_eV": -5.0}, "Al 3p": {"electrons_per_atom": 2.1, "centre_eV": -1.4, "lower_mark_eV": -2.1, "upper_mark_eV": -0.5}}, "states_at_the_fermi_level_per_eV_per_atom": 0.83, "mean_states_per_eV_per_atom_in_ranges_from_the_fermi_level": {"−1.5 to 0 eV": 1.07, "−0.3 to 0 eV": 0.89, "0 to 0.3 eV": 0.92, "0 to 1.5 eV": 1.51}, "shares_at_the_fermi_level_percent": {"La 5d": 72, "La 4f": 9, "Al 3p": 6, "Au 5d": 1, "the rest": 12}, "states_at_the_fermi_level_per_eV_per_atom_of_its_element": {"La 5d": 0.83, "La 4f": 0.1, "Au 5d": 0.081, "Al 3p": 0.26}}, "structure": {"cell": {"a": 19.371, "b": 5.355, "c": 6.956, "beta": 104.82}, "sites": [["La", "4i", 0.0944, 0, 0.4532], ["La", "4i", 0.1587, 0, 0.9581], ["La", "4i", 0.289, 0, 0.7262], ["La", "4i", 0.4851, 0, 0.2207], ["Au", "2a", 0, 0, 0], ["Al", "4i", 0.3196, 0, 0.282]], "relaxed_in": "r²SCAN", "starting_structure": "a calculated one from the Alexandria database"}, "ground_state": {"method": "r²SCAN", "program": "our DFT code", "energy_above_hull_meV_per_atom": 34, "magnetic_order": "none"}, "notes_on_the_results": {"notes": ["Within 1.5 eV of the Fermi level the density of states, per eV and atom and averaged over about 0.1 eV, is highest (2.73) at the upper end of that range. Within 1.5 eV of the Fermi level it is lowest (0.81) at −0.10 eV."]}, "run_times": {"this_property": ["Our DFT code, r²SCAN single point with density of states (11 atoms, 294 k-points, 1,690-point k-mesh for the density of states): 89 s on 16 vCPUs (AMD EPYC)."]}}